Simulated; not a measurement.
{"formula": "SrSiO3", "space_group": "Pm-3m", "property": "band gap under pressure", "method": {"name": "r²SCAN, from cells of slightly less and more volume with the shape and atoms relaxed, at 0 K", "program": "dft", "known_error": "In our tests of r²SCAN on nine mostly stiff crystals without moments, the gap's dE/d ln V was on average 1.0 eV from the measured one and its dE/dP 7 meV per GPa, though a soft crystal's error per GPa can be many times that."}, "notes": ["The remaining notes are on the crystal's structure and ground state.", "The gap in r²SCAN is typically 20 to 30% too narrow, by our tests."], "caution": "The crystal's structure or ground state is in some doubt; see the notes after the results.", "structure": {"cell": {"a": 3.658}, "sites": [["Sr", "1a", 0, 0, 0], ["Si", "1b", 0.5, 0.5, 0.5], ["O", "3c", 0, 0.5, 0.5]], "relaxed_in": "r²SCAN", "starting_structure": "a guess, made by putting other elements into a known structure and scaling its cell"}, "values": {"gap_slope_with_pressure_meV_per_GPa": 67.6, "gap_slope_with_log_volume_eV": -15.5, "least_direct_gap_slope_with_log_volume_eV": -15.3, "hydrostatic_bulk_modulus_GPa": 229}, "measured": ["Measured: bulk modulus 211 GPa (diamond-anvil cell P-V data)."], "ground_state": {"method": "r²SCAN", "program": "dft", "energy_above_hull_meV_per_atom": 278, "band_gap_eV": 3.77, "magnetic_order": "none"}, "notes_on_the_results": {"notes": ["With 2% less and more volume (steps of 0.02 in ln V), and the shape and atoms relaxed, the pressure changes by +4.78 and −4.38 GPa, which is a bulk modulus of 229 GPa.", "The r²SCAN gap changes by +313 meV when squeezed and by −307 meV when stretched, so dE/d ln V is −15.50 eV and dE/dP is 67.6 meV per GPa.", "The least direct gap changes by +308 meV when squeezed and by −303 meV when stretched, so its dE/d ln V is −15.28 eV and its dE/dP is 66.6 meV per GPa.", "The remaining notes are on the crystal's structure and ground state.", "The crystal's relaxation began in space group Pnma with 20 atoms in the primitive cell, and ended within 0.03 Å of the higher symmetry of space group Pm-3m.", "The crystal lies 278 meV per atom above another structure of this formula, a measured one (COD 2006166) in space group C2/c."]}, "run_times": {"this_property": ["r²SCAN relaxation in a fixed cell, 3 runs (5 atoms, 686 k-points, 1 step): 3 to 7 s each on 4 vCPUs (AMD EPYC), summing to 14 s.", "r²SCAN single point with band energies, 3 runs (5 atoms, 256 k-points, bands at 36 k-points): 3 to 5 s each on 4 vCPUs (AMD EPYC), summing to 11 s.", "Together these used 1.7 vCPU-minutes."]}}